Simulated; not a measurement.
{"fragment": "Si", "formula": "Si", "covered_by": "Si*, 16 in the cell, or 10.2 a nm²", "face": "Rh(111)", "about": "Part of a network of reactions for the thermal atomic layer deposition of Rh on itself. The slab was cut from the crystal at rev-vdW-DF2's lattice (a = 3.811 Å), and is 6.6 Å thick, with its lowest 50% of atoms held. In rev-vdW-DF2's tests of this slab with Cl, CO and an adatom, a finer k-mesh than the energies' moved an energy of adsorption by up to 0.01 eV (0.6%), a wider cell (where the site was the same) by 0.04 eV (2.1%), and more held layers by 0.06 eV (3.0%), where the percentages are of those energies' mean size. The clean slab has no moment in rev-vdW-DF2, but r²SCAN+rVV10 has a magnetic state that is 3 meV an atom lower, which isn't used.", "method": "Plane-wave PAW DFT in our DFT code. rev-vdW-DF2 made the structures and vibrations, from starts that learned potentials proposed, and r²SCAN+rVV10, optB88-vdW and RPBE are single points on those structures. optB88-vdW is close kin to rev-vdW-DF2, so their agreement shows little. RPBE has no dispersion, so it binds large fragments too weakly, to the slab and to each other. A star marks what is adsorbed. Energies are electronic, with no zero-point energy unless they say so. PET-MAD ran with D3 dispersion. The slab is Rh100, with its lowest 50 atoms held, in a cell of 1.57 nm² by 22.5 Å, with a dipole correction. Its k-mesh is 2×2 shifted for structures and 3×3 for energies, which are extrapolated from a Gaussian smearing of 0.2 eV. Each energy had a search for lower electronic states. rev-vdW-DF2's also tested for a magnet, and the other methods have spin only where it found one. In a bond or a structure the slab's atoms are marked (s) and the layer's (l), and z is from the slab's highest atom under the layer alone. Atoms count as bonded within 1.22 times the sum of their covalent radii plus 0.1 Å, and hollows of different stacking aren't told apart. Wavenumbers are with the slab held still, so by the reduced mass the stretch of a bond to one of its atoms is too low, by up to about half where that atom is much the lighter. The layer is held still too, so the stretch of a heavy atom's bond to one of its light atoms can be several times too low. The layer serves as the surface. Its atoms stay near their places in the lowest arrangement found in which all touch the slab, and none of the slab's moves by over about 1.8 Å. Each energy is taken against that layer alone. Whatever the equation names is added to the whole layer. Whether such a layer would form, or last at a process's temperature, isn't tested here.", "the_layer_alone_in_rev-vdW-DF2": {"copies_by_their_bonds": {"Si to 3 Rh": 16}, "contacts_of_bonding_length_between_copies": {"Si–Si": 19}}, "known_errors": ["Against 9 binding energies of H, O and small molecules on Ru, Rh and Ir, derived from measurements, the mean absolute error was 0.33 eV (29% of the mean size) in rev-vdW-DF2, 0.49 (43%) in r²SCAN+rVV10, 0.33 (29%) in optB88-vdW and 0.29 (25%) in RPBE. In rev-vdW-DF2, all of them were too strong. RPBE's error is mostly that of NH₃ and two alkanes, which it binds too weakly or not at all. In rev-vdW-DF2, 7 differences between them of over 0.2 eV (0.61 on average) were 25% off, and 100% had the right sign. So rev-vdW-DF2 missed our pass mark (0.2 eV and 25%, with differences under 50% off and 85% right in sign). Trends between faces are barely tested. No measured case had a halogen, a precursor or a large ligand, or was on Mo or a compound.", "No measured case had B, Si, P, a bare cluster or a C–C scission, and the error in an energy of formation grows with each atom.", "That check is of clean faces. Among spectators only two values were checked, water's binding among O on Ru and CO's barrier to burning among O on Rh (with 0.44 of a layer, against the measured 0.5), and the mean absolute error was 0.18 eV (20% of the mean size) in rev-vdW-DF2, 0.33 (37%) in r²SCAN+rVV10, 0.18 (21%) in optB88-vdW and 0.27 (30%) in RPBE. These are too few for a pass.", "A lower arrangement may exist. A fragment that is no step's reactant has seldom had such a start.", "Of 161 random states and tops on covered faces, a search twice as long from another seed found one lower by over 0.1 eV for 29 (18%), by 1.12 eV at most, and only a higher one for 25. It found one for 1 of the 2 that had none.", "In 14 random cases with no spin in the narrower cells, VASP's r²SCAN+rVV10 gave the saddles' heights over their two ends within 0.008 eV of this program's on average (1.0% of their mean size), and 0.04 eV at worst."], "search": "The learned potential PET-MAD relaxed 32 starts. Another learned potential relaxed the lowest again, with more starts. DFT relaxed 4 of the proposed structures.", "reaction": "SiH4(g) → Si* + 2 H2(g)", "its_energy_eV": {"covered": {"rev-vdW-DF2": -0.71, "r²SCAN+rVV10": -0.74, "optB88-vdW": -0.51, "RPBE": -0.47, "range": "0.27 eV, 44% of their mean size (0.23 eV without RPBE)", "signs": "agree"}, "clean": {"rev-vdW-DF2": -1.49, "r²SCAN+rVV10": -1.54, "optB88-vdW": -1.37, "RPBE": -1.06}}, "rise_from_the_clean_face_eV": {"rev-vdW-DF2": 0.78, "r²SCAN+rVV10": 0.8, "optB88-vdW": 0.87, "RPBE": 0.58, "range": "0.29 eV, 38% of their mean size (0.09 eV without RPBE)", "signs": "agree"}, "in_rev-vdW-DF2": {"bonded": "Si to 3 Rh and 3 Si", "bonded_on_the_clean_face": "Si to 3 Rh", "bonds_to_the_slab_Å": {"Si1–Rh(s)": [2.42, 2.43, 2.47], "Si1–Si(l)": [2.57, 2.57, 2.63]}, "bader_charge_e": 0.43, "work_function_eV": {"the_layer_alone": 5.13, "with_it": 5.12}, "wavenumbers_cm-1": "201 234 256", "structure_Å": "Si1 0.00 0.00 1.83; Rh(s) -1.36 -0.71 -0.05; Rh(s) 1.36 -0.72 -0.05; Rh(s) 0.01 1.62 -0.04; Si(l) 2.55 0.28 1.83; Si(l) -1.32 -2.27 1.77; Si(l) -1.46 2.11 1.83"}, "notes": ["Some of the clean face's values are from a cell of another width."], "doubts": ["Some of these results are doubtful; see the notes after them."], "notes_on_the_results": {"doubts": ["Si* moves an atom of the slab or the layer by 1.25 Å, so it doesn't simply lie on the face as that was cut.", "In rev-vdW-DF2 1 of 4 starts of Si* didn't stay as they were. The lowest of those moved an atom of the surface by 1.6 Å, 0.05 eV below the given state, which may be short-lived."]}, "run_times": ["a search for a fragment's layers with the learned potential PET-MAD (133 atoms): 6,800 s on 16 vCPUs (Intel Xeon).", "anneals by molecular dynamics, and relaxations with a learned potential, and not DFT (116 atoms): 136 s on one shared H100.", "relaxations with a learned potential, and not DFT, 2 runs (116 to 117 atoms): 2 to 8 s each on one shared H100.", "rev-vdW-DF2 relaxation of a slab in our DFT code, 9 runs (116 to 117 atoms): 105 to 530 s each on 16 vCPUs (AMD EPYC, Intel Xeon).", "rev-vdW-DF2 single point on a slab in our DFT code, with a search for lower electronic states, 4 runs (116 to 117 atoms): 67 to 1,381 s each on 16 vCPUs (AMD EPYC, Intel Xeon).", "a search for a fragment's poses with the learned potential PET-MAD (117 atoms): 133 s on 16 vCPUs (Intel Xeon).", "r²SCAN+rVV10 single point on a slab in our DFT code, with a search for lower electronic states, 2 runs (116 to 117 atoms): 250 to 411 s each on 16 vCPUs (AMD EPYC).", "optB88-vdW single point on a slab in our DFT code, with a search for lower electronic states, 2 runs (116 to 117 atoms): 138 to 177 s each on 16 vCPUs (AMD EPYC, Intel Xeon).", "RPBE single point on a slab in our DFT code, with a search for lower electronic states, 2 runs (116 to 117 atoms): 143 to 187 s each on 16 vCPUs (Intel Xeon).", "rev-vdW-DF2 force constants of an adsorbate by finite differences in our DFT code (117 atoms): 238 s on 16 vCPUs (Intel Xeon)."]}